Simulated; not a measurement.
{"formula": "Rh2NiSb", "space_group": "I4/mmm", "property": "electric field gradients and quadrupole couplings", "method": {"name": "r²SCAN", "program": "our DFT code", "known_error": "In our tests on 74 crystals, none a known magnet or with a U, 83 quadrupole couplings lay typically 10% from the measured ones, but small ones can be far off, and in four salts with nearly degenerate d orbitals Fe's Mössbauer splittings were mostly 1.6 to 3 times too large."}, "notes": ["The gradients are for atoms at rest. Vzz is the tensor's principal value of largest size. A coupling is the size of eQVzz/h, for the isotope's tabulated quadrupole moment Q (Stone, IAEA, INDC(NDS)-0833, 2021).", "Spin–orbit coupling is left out, which can move the gradients at and beside Sb. In our tests it moved some heavy elements' by next to nothing, and Bi's in Bi₂Se₃ by over half.", "The gradient at Ni is less sure than the known error says. In our repeats of gradients over 0.3 × 10²¹ V/m² that passed our other checks, our DFT code's and VASP's sizes differed by over a quarter at 17 of 48 sites of Ni and 12 of 44 of Ir, against 4% of all others.", "The gradients are those of the magnetic state, whose order, uneven filling of the orbitals or slight distortion can give a site a gradient or an asymmetry that the structure's symmetry forbids. Where it makes a site's atoms differ, the largest is given. An NQR line leaves out the hyperfine field of that order, which would split it.", "The remaining notes are on the crystal's structure and ground state.", "r²SCAN can give a metal moments that are too large, or that the real one lacks, and can choose the wrong order."], "caution": "Some of these results are doubtful; see the notes after them.", "structure": {"cell": {"a": 4.034, "c": 7.087}, "sites": [["Rh", "4d", 0, 0.5, 0.25], ["Ni", "2a", 0, 0, 0], ["Sb", "2b", 0, 0, 0.5]], "relaxed_in": "r²SCAN", "starting_structure": "a calculated one from the Alexandria database"}, "values": {"sites": {"Rh": {"Vzz_1e21_V_per_m2": 2.96, "asymmetry": 0.11}, "Ni": {"Vzz_1e21_V_per_m2": -2.69, "asymmetry": 0.5, "isotope": "61Ni", "quadrupole_coupling_size_MHz": 10.5, "highest_NQR_line_MHz": 5.48}, "Sb": {"Vzz_1e21_V_per_m2": -5.86, "asymmetry": 0.38, "Vzz_axis": "along c", "isotope": "121Sb", "quadrupole_coupling_size_MHz": 77.0, "highest_NQR_line_MHz": 22.5}}}, "ground_state": {"method": "r²SCAN", "program": "our DFT code", "energy_above_hull_meV_per_atom": 23, "magnetic_order": "antiferromagnetic"}, "notes_on_the_results": {"notes": ["By Löwdin's projections, Sb's p orbital along the axis of Vzz holds 1.14 electrons, and the two across it 1.11 each on average. These counts move charge from anions to cations, so they compare only between sites with like neighbours, and to about 0.03 electron. In our tests an imbalance of under 0.2 electron followed the gradient poorly.", "At Rh and Ni, a coarser mesh of k-points may change the gradient by up to a quarter, or by 0.04 × 10²¹ V/m² where it is small.", "The remaining notes are on the crystal's structure and ground state.", "In its magnetic order, a distortion strains the crystal by up to 0.2% and shifts atoms by up to 0.01 Å, which is averaged out in the structure that is given."]}, "run_times": {"this_property": ["Our DFT code, r²SCAN single point with electric field gradients, 2 runs (16 atoms, spin-polarised): 37 s (360 k-points) and 95 s (840 k-points) on 16 vCPUs (AMD EPYC).", "Our DFT code, r²SCAN single point (16 atoms, 1,152 k-points, spin-polarised): 2.2 min on 16 vCPUs (AMD EPYC).", "Together these used 70 vCPU-minutes."]}}